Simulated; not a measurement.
{"formula": "Nb2MoRh", "space_group": "P4/mmm", "property": "plasma frequency and Fermi velocity", "method": {"name": "r²SCAN", "program": "The DFT code and BoltzTraP2 26.3.1", "known_error": "In our tests on 28 metals, its plasma frequencies missed the measured ones by 13% in the median and were mostly too high, most of all in the magnets Fe and FeSn, at 1.7 and 2.6 times the measured."}, "notes": ["BoltzTraP2 interpolated the bands from 294 irreducible k-points. The sums over the Fermi surface are at 300 K, without spin–orbit coupling. The plasma frequency is Drude's, unscreened. All electrons are taken to have one mean free path λ, which isn't calculated. Correlations that make electrons heavier are left out."], "structure": {"cell": {"a": 4.473, "c": 3.256}, "sites": [["Nb", "2e", 0, 0.5, 0.5], ["Mo", "1a", 0, 0, 0], ["Rh", "1c", 0.5, 0.5, 0]], "relaxed_in": "r²SCAN", "starting_structure": "a calculated one from the Alexandria database"}, "values": {"plasma_frequency_eV": 5.64, "rms_fermi_velocity_1e5_m_per_s": 5.0, "resistivity_times_mean_free_path_1e-16_ohm_m2": 8.34, "lowest_plasma_frequency_eV": 5.52, "highest_plasma_frequency_eV": 5.88, "resistivity_times_mean_free_path_along_best_axis_1e-16_ohm_m2": 7.6, "resistivity_times_mean_free_path_along_worst_axis_1e-16_ohm_m2": 8.76}, "ground_state": {"method": "r²SCAN", "program": "dft", "energy_above_hull_meV_per_atom": 44, "magnetic_order": "none"}, "notes_on_the_results": {"notes": ["The plasma frequency is 5.52 eV in the ab plane and 5.88 along c, with a root mean square of 5.64. On their own k-mesh, these sums have 0.79 states per eV and atom at the Fermi level.", "The resistivity times λ is 8.76 × 10⁻¹⁶ Ω m² in the ab plane and 7.60 along c, with a harmonic mean of 8.34."]}, "run_times": {"this_property": ["r²SCAN single point with band energies, 3 runs (4 atoms, 686 k-points): from 9 s (bands at 120 k-points) to 19 s (bands at 320 k-points) on 4 vCPUs (Intel Xeon), summing to 46 s.", "BoltzTraP2, band interpolation and Boltzmann transport, 2 runs (4 atoms, 8 bands): 12 s (294 irreducible k-points) and 13 s (120 irreducible k-points) on 4 vCPUs (Intel Xeon).", "Together these used 4.7 vCPU-minutes."]}}